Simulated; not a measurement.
{"formula": "ZrSeSI2", "space_group": "P-1", "property": "Bader charges", "method": {"name": "r²SCAN+rVV10, with Bader's analysis of the density", "program": "our DFT code", "known_error": "In our tests on over 100 crystals, our DFT code's and VASP's mean charges of an element differed by 0.01 e in the median, and by about 0.3 e at most, in perchlorates, where our DFT code's match a calculation with all the electrons."}, "notes": ["A Bader charge is not an oxidation state: in a salt it's usually smaller, and in an alloy it also counts how the atoms share the space.", "Our own script averages the atoms' charges, and gives any maximum of the density on a bond between two like atoms of a non-metal or metalloid to those atoms.", "The values leave out spin–orbit coupling.", "The remaining notes are on the crystal's structure and ground state.", "The gap in r²SCAN+rVV10 is typically 20 to 30% too narrow, by our tests."], "values": {"mean_charges_e": {"Zr": 1.97, "Se": -0.29, "S": -0.62, "I": -0.53}, "mean_basin_volumes_Å3": {"Zr": 13.5, "Se": 30.4, "S": 26.7, "I": 43.4}}, "structure": {"cell": {"a": 7.257, "b": 7.277, "c": 8.175, "alpha": 64.94, "beta": 61, "gamma": 60.09}, "sites": [["Zr", "2i", 0.1369, 0.1331, 0.0019], ["Se", "2i", 0.1588, 0.0581, 0.687], ["S", "2i", 0.2896, 0.7758, 0.9033], ["I", "2i", 0.0253, 0.4053, 0.2464], ["I", "2i", 0.4302, 0.8037, 0.2467]], "relaxed_in": "r²SCAN+rVV10", "starting_structure": "a calculated one from the Open Quantum Materials Database"}, "ground_state": {"method": "r²SCAN+rVV10", "program": "our DFT code", "energy_above_hull_meV_per_atom": 11, "magnetic_order": "none"}, "run_times": {"this_property": ["Our DFT code, r²SCAN+rVV10 single point with Bader charges (10 atoms, 5×5×5 k-mesh): 11 s on 16 vCPUs (AMD EPYC)."]}}